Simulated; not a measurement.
{"formula": "Y2Ni2O7", "space_group": "Fd-3m", "property": "surface energy and band edges", "of": {"face": "(3 3 1)", "terminations": ["O, with O at 0.10 Å, 2 Y (out of Y3NiO4) at 0.39 Å and O at 0.67 Å beneath it as cut", "YNiO4 (out of Y3NiO4), with 2 O at 0.53 Å beneath it as cut"]}, "method": {"name": "r²SCAN+U (U = 2.4 eV on Ni) on a slab", "program": "dft"}, "notes": ["The cut isn't flat, but goes round some atoms.", "The cut breaks 11.4 Y–O (2.12 to 2.42 Å) and 8.6 Ni–O (1.90 Å) bonds per nm², for the two new faces together.", "The slab's two sides differ, so its energy and stress are their means, and any pair of numbers is in the order of the terminations.", "With a U, the d or f electrons at a face may have several states, and no other was sought.", "The slab is bare and stoichiometric. A learned potential (PET-OMat) chose its cut.", "The remaining notes are on the crystal's structure and ground state.", "In a compound of low-spin Fe, Co or Ni without moments, the gap in r²SCAN+U can be too wide as well as too narrow."], "caution": "Some of these results are doubtful; see the notes after them.", "values": {"mean_surface_energy_J_per_m2": null, "ionisation_energy_eV": null, "electron_affinity_eV": null}, "structure": {"origin_choice": 2, "cell": {"a": 9.81}, "sites": [["Y", "16c", 0, 0, 0], ["Ni", "16d", 0.5, 0.5, 0.5], ["O", "8a", 0.125, 0.125, 0.125], ["O", "48f", 0.4217, 0.125, 0.125]], "relaxed_in": "r²SCAN+U (U = 2.4 eV on Ni)", "starting_structure": "a calculated one from the Alexandria database", "slab": {"atoms": 176, "thickness_A": 18.0, "surface_cell": {"a": 6.94, "b": 15.51, "gamma": 77.1}}}, "ground_state": {"method": "r²SCAN+U", "program": "dft", "energy_above_hull_meV_per_atom": 66, "magnetic_order": "none"}, "notes_on_the_results": {"notes": ["As cut, the slab has an electric field inside, from a polar cut or from charge that passes between its sides, and it wasn't relaxed. Another termination of this face needn't have one. Such a field tilts a slab's levels, and makes its energy depend on its thickness. So its figures are unreliable, and none is given as a value."], "on_the_method": {"known_error": "None applies, since it gives no value."}}, "run_times": {"this_property": ["The learned potential PET-OMat, first guess at the structure, which DFT may not use (22 atoms): 14 s on 4 vCPUs (Intel Xeon).", "The learned potential PET-OMat, screening and relaxations of candidate slabs, 5 runs: from 75 s (at most 128 atoms, 1 face) to 7.7 min (at most 200 atoms, 2 faces) on 16 vCPUs (AMD EPYC), summing to 20 min.", "r²SCAN+U single point, 15 runs: from 21 s (66 atoms, 9 k-points, cell with vacuum) to 14 min (132 atoms, 40 k-points, cell with vacuum) on 16 vCPUs, summing to 83 min.", "r²SCAN+U single point, 3 runs (22 atoms): from 23 s (150 k-points) to 44 s (180 k-points) on 4 vCPUs (AMD EPYC), summing to 1.7 min.", "r²SCAN+U single point, 2 runs: 39 s (22 atoms, 768 k-points) and 5.3 min (110 atoms, 32 k-points, cell with vacuum) on 16 vCPUs (AMD EPYC).", "r²SCAN+U single point, 2 runs: 7 s (66 atoms, 48 k-points, cell with vacuum) and 7 s (22 atoms, 928 k-points) on one H100 GPU.", "r²SCAN+U single point, 2 runs (22 atoms): 4.5 min (912 k-points) and 4.9 min (1,408 k-points) on 4 vCPUs (Intel Xeon).", "r²SCAN+U relaxation in a fixed cell, 3 runs (cell with vacuum): from 2.2 min (66 atoms, 12 k-points, 9 steps) to 15 min (110 atoms, 18 k-points, 4 steps) on 16 vCPUs, summing to 21 min.", "r²SCAN+U relaxation in a fixed cell (66 atoms, 24 k-points, cell with vacuum, 7 steps): 9 s on one H100 GPU.", "r²SCAN+U relaxation in a fixed cell, 2 runs (cell with vacuum): 4.6 min (110 atoms, 24 k-points, 8 steps) and 15 min (176 atoms, 18 k-points, 6 steps) on 16 vCPUs (AMD EPYC).", "r²SCAN+U single point with band energies (110 atoms, 48 k-points, bands at 14 k-points, cell with vacuum): 4.1 min on 16 vCPUs (AMD EPYC).", "r²SCAN+U single point with band energies, 2 runs (22 atoms, bands at 1 k-point): 8 s (4×4×4 k-mesh) and 8 s (5×5×5 k-mesh) on 4 vCPUs (AMD EPYC).", "HSE06 single point (22 atoms, 4×4×4 k-mesh): 20 s on 16 vCPUs (AMD EPYC).", "HSE06 single point (66 atoms, 9 k-points, cell with vacuum): 3.9 min on 16 vCPUs (AMD EPYC).", "HSE06 single point (110 atoms, 9 k-points, cell with vacuum): 9.3 min on 32 vCPUs (AMD EPYC).", "Together these used 48 vCPU-hours and 22 s of an H100.", "These runs were for 6 cuts of its faces together."]}}